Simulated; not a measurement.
{"material": "amorphous SiO₂/largely crystalline HfO₂ with an oxide layer of 75% Pb and 25% V", "family": "dipole layers between amorphous silica and largely crystalline hafnia", "design": {"dopant": "Pb", "codopant": "V", "share": 25}, "added_cations_1e14_per_cm2": {"Pb": 5.44, "V": 1.81}, "method": "Learned potentials made this structure. NEP89 quenched the two films, and PET-MAD relaxed them, and then, with every mass set to 25 u, melted the middle of the stack at 5000 K, held it at 3200 K for 4.5 ps, cooled it to 1400 K in 9 ps and then to 100 K, and relaxed it. r²SCAN at 500 eV (PAW, Γ point, dipole correction) then relaxed it for up to 12 steps, towards 0.12 eV/Å. Atoms tagged 0 stayed where the potentials put them, and those tagged 2 moved as one body. The undoped stacks' and crystalline oxides' values were calculated beforehand in the DFT code, with the same PAW files. A threshold shift is the vacuum step of a blank, which is the same stack with a layer of HfO₂, less this stack's.", "check_against_measurements": "This method missed its check: for six elements, differences between mean shifts were 0.32 V off, where 0.25 was allowed and predicting no change gives 0.44. That supports a large change's direction, and not its size. The other quantities are unchecked. No measured shift was compared for Pb. No measured shift was compared for V.", "limits": "There is no silicon channel, gate metal or fixed charge, and the layer was put at the interface by hand. The potentials have no explicit long-range electrostatics. PET-MAD's energies favour large dipoles more than r²SCAN's do, so it probably exaggerates differences between layers. The slab's free faces can set its gap. The melt's height is fixed by an assumed volume for each oxide, which the added thickness mostly repeats.", "note": "This is one small glass. Its step scatters from glass to glass by 0.6 to 1.2 V, depending on the layer, so only the mean of many is a prediction. A state's shares are as the DFT code divides it among the atoms, and another division would give other shares.", "zero_of_the_shifts": "The blank only adds HfO₂ to HfO₂, which should shift nothing, yet its vacuum step lies 0.26 ± 0.05 V from that of the stack with no layer, for an unknown cause. So the zero of these shifts is unsure by about that much, and those from the blank were mostly more negative than the measured ones.", "threshold_shift_of_all_cells_V": {"mean": -0.784, "standard_error": 0.07, "cells": 127, "mean_from_the_stack_with_no_layer": -0.523}, "r2SCAN": {"vacuum_step_hafnia_less_silica_eV": 0.466, "slab_gap_eV": 2.285, "highest_filled_state_shares": {"O": 0.95, "Si": 0.0, "Hf": 0.05, "Pb": 0.0, "V": 0.0}, "lowest_empty_state_shares": {"O": 0.27, "Si": 0.01, "Hf": 0.02, "Pb": 0.05, "V": 0.65}, "threshold_shift_V": -1.927, "largest_force_left_eV_per_angstrom": 0.088, "dopants": {"Pb": {"effective_coordination_number": 3.01, "oxygen_bond_angstrom": 2.299, "share_of_its_oxygens_on_Si": 0.12, "share_of_its_oxygens_on_Hf": 0.69}, "V": {"effective_coordination_number": 3.81, "oxygen_bond_angstrom": 1.706, "share_of_its_oxygens_on_Si": 0.38, "share_of_its_oxygens_on_Hf": 0.25}}, "Si_O_Si_bridges": 45, "oxygens_on_one_Si": 6, "O_O_bonds": 0}, "structure_from_the_learned_potentials": {"cell_angstrom": [10.5, 10.5, 30.0], "elements": "O Si O O O O O O O O O O O Si Si Si O O Si Si O O O O Si Si O Si Si O Si O Si O O O O Si O Si Si O O O Si O O O O O Si O O O O O O O Si O Si O Si O O Si Si Si Si O O O Hf O O Hf Hf O O O O O O O O O O O O Hf O O O Hf O Hf O O O O O O Hf O Hf O O Hf Hf Hf O O Hf O O O Hf Hf O O O O Hf O Hf Hf O Hf O Hf O Hf O O Hf Hf O O O Hf O O O Hf Pb Pb O Pb O O O O Pb V Pb O V O O O Pb O O", "tags": "0110011100010000110011011111000110010011100000101001011000011110001100111112112222211121222111121121222111221121222211221121212211222112221112121111111111111111111", "positions_angstrom": [[9.02, 7.674, 6.181], [8.91, 8.504, 12.293], [3.247, 7.174, 10.865], [6.569, 7.898, 8.79], [5.704, 0.952, 7.832], [1.745, 0.314, 12.786], [8.406, 5.255, 14.808], [2.283, 2.027, 9.43], [7.184, 9.766, 6.243], [5.627, 4.313, 5.614], [6.888, 3.154, 7.499], [1.338, 3.558, 11.439], [9.786, 10.264, 6.14], [10.114, 6.482, 6.519], [3.222, 9.884, 6.461], [6.782, 3.162, 5.871], [7.511, 5.793, 12.323], [4.915, 6.368, 12.76], [4.653, 4.762, 6.88], [9.652, 3.538, 6.155], [5.68, 5.889, 10.445], [0.886, 6.075, 10.699], [3.261, 10.345, 8.013], [5.919, 2.708, 9.866], [6.002, 5.435, 11.975], [2.321, 6.255, 9.913], [1.497, 9.992, 10.262], [8.764, 5.738, 13.36], [9.175, 4.836, 8.777], [6.327, 1.685, 5.38], [5.993, 0.391, 6.308], [6.836, 10.173, 10.071], [0.683, 10.495, 11.583], [0.166, 2.249, 6.014], [3.303, 5.57, 6.456], [9.968, 4.847, 12.694], [5.41, 5.811, 7.846], [2.508, 6.942, 6.873], [4.044, 0.266, 10.247], [5.326, 2.57, 11.39], [7.644, 8.883, 9.504], [2.224, 7.022, 8.465], [3.272, 8.268, 6.38], [9.987, 6.098, 8.111], [8.67, 9.215, 6.671], [1.891, 0.118, 5.839], [8.416, 8.193, 10.751], [4.352, 3.371, 7.717], [5.778, 1.117, 11.97], [10.084, 5.055, 5.708], [0.534, 0.724, 6.543], [9.678, 4.179, 10.153], [1.067, 7.062, 6.161], [10.208, 1.219, 11.234], [7.681, 9.264, 13.08], [8.748, 9.251, 8.293], [8.274, 3.358, 5.299], [9.363, 3.619, 7.738], [5.638, 2.512, 8.305], [3.762, 2.884, 11.428], [5.362, 10.32, 10.939], [5.927, 3.824, 12.245], [0.232, 4.704, 11.308], [4.597, 10.316, 5.74], [0.81, 0.624, 8.172], [6.348, 6.304, 9.046], [2.566, 3.251, 10.426], [4.178, 7.682, 12.092], [2.168, 0.381, 9.062], [7.698, 5.417, 9.041], [9.32, 7.261, 13.225], [2.84, 4.71, 9.685], [0.382, 7.586, 19.363], [0.382, 7.631, 17.192], [9.109, 6.336, 18.965], [2.036, 0.783, 24.268], [2.18, 10.061, 20.566], [2.162, 3.738, 18.91], [3.785, 7.182, 24.7], [3.785, 9.988, 24.641], [7.284, 9.99, 24.648], [7.287, 1.932, 24.699], [3.786, 4.739, 24.646], [5.21, 3.727, 19.011], [10.288, 9.297, 12.178], [4.427, 1.338, 17.501], [9.026, 4.786, 22.692], [0.57, 8.857, 21.009], [9.035, 7.507, 22.884], [9.035, 0.785, 24.271], [5.534, 10.034, 22.687], [3.707, 3.566, 21.041], [6.462, 7.52, 15.096], [5.499, 10.211, 20.644], [5.716, 6.661, 19.068], [2.036, 6.033, 24.273], [9.278, 8.92, 18.998], [1.616, 1.189, 19.547], [9.025, 10.034, 22.686], [7.068, 8.904, 20.974], [7.284, 4.741, 24.654], [5.535, 4.785, 22.691], [5.537, 0.784, 24.272], [0.292, 6.062, 20.78], [5.581, 5.07, 20.595], [3.844, 8.799, 21.026], [3.786, 1.93, 24.698], [0.287, 3.37, 23.172], [6.026, 6.688, 16.974], [2.044, 4.938, 20.495], [2.033, 4.781, 22.69], [7.023, 4.92, 17.335], [3.788, 8.619, 23.17], [2.037, 2.255, 22.881], [5.536, 7.506, 22.887], [2.033, 10.03, 22.685], [3.738, 7.547, 19.197], [9.054, 4.927, 20.55], [0.284, 9.989, 24.638], [0.287, 7.182, 24.698], [3.882, 0.901, 20.645], [6.942, 8.369, 17.601], [0.286, 8.618, 23.168], [3.74, 0.334, 14.603], [7.286, 3.375, 23.175], [7.662, 7.759, 19.458], [7.287, 7.183, 24.701], [3.787, 3.37, 23.172], [8.954, 3.545, 18.921], [6.012, 0.069, 17.606], [0.288, 1.93, 24.697], [9.034, 6.036, 24.276], [5.538, 2.257, 22.886], [7.216, 3.59, 20.867], [7.031, 2.996, 18.613], [5.537, 6.034, 24.276], [9.036, 2.258, 22.884], [0.285, 4.74, 24.644], [2.137, 8.89, 18.943], [3.496, 2.391, 19.281], [4.969, 9.381, 18.875], [2.036, 7.504, 22.883], [3.813, 6.104, 20.689], [7.285, 8.624, 23.172], [2.039, 6.976, 15.928], [9.3, 5.033, 16.856], [7.062, 1.81, 17.02], [10.313, 9.75, 17.015], [6.221, 10.277, 15.514], [4.077, 7.114, 17.097], [1.657, 9.241, 15.225], [8.684, 9.053, 15.549], [9.109, 1.468, 9.472], [2.605, 9.837, 13.968], [9.965, 1.63, 20.121], [6.579, 0.978, 19.399], [7.238, 9.016, 14.795], [3.251, 8.327, 13.269], [0.214, 3.531, 21.05], [7.386, 6.134, 20.82], [5.209, 1.982, 15.329], [2.055, 6.385, 18.968], [5.244, 8.836, 11.662]]}, "structure_after_r2SCAN": {"cell_angstrom": [10.5, 10.5, 30.0], "elements": "O Si O O O O O O O O O O O Si Si Si O O Si Si O O O O Si Si O Si Si O Si O Si O O O O Si O Si Si O O O Si O O O O O Si O O O O O O O Si O Si O Si O O Si Si Si Si O O O Hf O O Hf Hf O O O O O O O O O O O O Hf O O O Hf O Hf O O O O O O Hf O Hf O O Hf Hf Hf O O Hf O O O Hf Hf O O O O Hf O Hf Hf O Hf O Hf O Hf O O Hf Hf O O O Hf O O O Hf Pb Pb O Pb O O O O Pb V Pb O V O O O Pb O O", "tags": "0110011100010000110011011111000110010011100000101001011000011110001100111112112222211121222111121121222111221121222211221121212211222112221112121111111111111111111", "positions_angstrom": [[9.02, 7.674, 6.181], [8.982, 8.529, 12.243], [3.281, 7.19, 10.848], [6.569, 7.898, 8.79], [5.704, 0.952, 7.832], [1.784, 0.407, 12.8], [8.542, 5.381, 14.873], [2.298, 2.031, 9.424], [7.184, 9.766, 6.243], [5.627, 4.313, 5.614], [6.888, 3.154, 7.499], [1.356, 3.568, 11.44], [9.786, 10.264, 6.14], [10.114, 6.482, 6.519], [3.222, 9.884, 6.461], [6.782, 3.162, 5.871], [7.511, 5.809, 12.401], [4.923, 6.4, 12.759], [4.653, 4.762, 6.88], [9.652, 3.538, 6.155], [5.71, 5.903, 10.457], [0.908, 6.079, 10.708], [3.261, 10.345, 8.013], [5.934, 2.734, 9.856], [6.017, 5.46, 11.995], [2.339, 6.265, 9.922], [1.55, 10.011, 10.279], [8.81, 5.784, 13.385], [9.175, 4.836, 8.777], [6.327, 1.685, 5.38], [5.993, 0.391, 6.308], [6.895, 10.19, 10.048], [0.75, 10.537, 11.605], [0.166, 2.249, 6.014], [3.303, 5.57, 6.456], [9.951, 4.833, 12.679], [5.41, 5.811, 7.846], [2.508, 6.942, 6.873], [4.116, 0.286, 10.227], [5.346, 2.578, 11.385], [7.661, 8.87, 9.499], [2.224, 7.022, 8.465], [3.272, 8.268, 6.38], [9.987, 6.098, 8.111], [8.67, 9.215, 6.671], [1.891, 0.118, 5.839], [8.468, 8.182, 10.715], [4.352, 3.371, 7.717], [5.848, 1.133, 11.932], [10.084, 5.055, 5.708], [0.534, 0.724, 6.543], [9.701, 4.184, 10.143], [1.067, 7.062, 6.161], [10.268, 1.252, 11.228], [7.783, 9.351, 12.995], [8.748, 9.251, 8.293], [8.274, 3.358, 5.299], [9.363, 3.619, 7.738], [5.638, 2.512, 8.305], [3.778, 2.87, 11.42], [5.43, 10.334, 10.926], [5.928, 3.846, 12.232], [0.245, 4.71, 11.312], [4.597, 10.316, 5.74], [0.81, 0.624, 8.172], [6.348, 6.304, 9.046], [2.582, 3.254, 10.427], [4.219, 7.722, 12.067], [2.168, 0.381, 9.062], [7.698, 5.417, 9.041], [9.396, 7.277, 13.146], [2.86, 4.718, 9.691], [0.812, 7.794, 19.348], [0.747, 7.856, 17.187], [9.548, 6.515, 18.928], [2.479, 0.979, 24.23], [2.619, 10.256, 20.537], [2.602, 3.941, 18.855], [4.228, 7.378, 24.662], [4.228, 10.185, 24.603], [7.727, 10.187, 24.61], [7.73, 2.128, 24.661], [4.228, 4.935, 24.608], [5.644, 3.878, 18.987], [10.358, 9.318, 12.133], [4.786, 1.477, 17.479], [9.468, 4.982, 22.654], [1.002, 9.064, 20.967], [9.477, 7.703, 22.847], [9.477, 0.981, 24.233], [5.977, 10.23, 22.649], [4.122, 3.751, 20.998], [6.721, 7.679, 15.062], [5.94, 10.391, 20.616], [6.151, 6.841, 19.047], [2.478, 6.23, 24.235], [9.68, 9.109, 18.979], [2.031, 1.394, 19.554], [9.467, 10.231, 22.649], [7.493, 9.076, 20.933], [7.726, 4.938, 24.616], [5.977, 4.982, 22.654], [5.979, 0.98, 24.234], [0.726, 6.258, 20.746], [6.018, 5.251, 20.564], [4.291, 8.993, 20.991], [4.228, 2.126, 24.66], [0.729, 3.566, 23.135], [6.444, 6.836, 16.965], [2.474, 5.128, 20.45], [2.476, 4.977, 22.652], [7.454, 5.088, 17.393], [4.23, 8.816, 23.132], [2.479, 2.451, 22.843], [5.978, 7.703, 22.849], [2.476, 10.226, 22.647], [4.17, 7.734, 19.182], [9.5, 5.1, 20.512], [0.726, 10.185, 24.6], [0.729, 7.378, 24.66], [4.331, 1.082, 20.588], [7.388, 8.512, 17.537], [0.729, 8.815, 23.131], [4.036, 0.512, 14.358], [7.728, 3.571, 23.138], [8.074, 7.92, 19.432], [7.73, 7.379, 24.663], [4.229, 3.567, 23.134], [9.398, 3.708, 18.861], [6.404, 0.235, 17.578], [0.73, 2.126, 24.66], [9.477, 6.232, 24.238], [5.981, 2.453, 22.849], [7.659, 3.77, 20.807], [7.46, 3.162, 18.582], [5.979, 6.231, 24.238], [9.478, 2.455, 22.846], [0.727, 4.936, 24.606], [2.585, 9.084, 18.914], [3.906, 2.577, 19.26], [5.418, 9.539, 18.841], [2.478, 7.7, 22.845], [4.245, 6.283, 20.645], [7.728, 8.82, 23.135], [2.441, 7.158, 16.028], [9.696, 5.211, 16.864], [7.38, 2.018, 16.937], [10.55, 9.921, 16.985], [6.5, 10.446, 15.484], [4.505, 7.286, 17.098], [2.043, 9.487, 15.314], [8.977, 9.215, 15.399], [9.077, 1.48, 9.543], [2.82, 10.008, 13.932], [10.369, 1.782, 20.126], [7.032, 1.137, 19.338], [7.478, 9.172, 14.75], [3.313, 8.443, 13.201], [0.644, 3.717, 21.003], [7.825, 6.307, 20.788], [5.533, 2.173, 15.381], [2.473, 6.582, 18.91], [5.321, 8.824, 11.59]]}, "run_times": ["melt and quench of 2 cells with the learned potential PET-MAD, 64 runs (163 atoms): 3,244 to 5,828 s each on 4 vCPUs (AMD EPYC, Intel Xeon).", "r²SCAN relaxation, 127 runs (163 atoms): 108 to 819 s each on 16 vCPUs (AMD EPYC, Intel Xeon).", "HSE06 single point, 4 runs (163 atoms): 756 to 891 s each on 16 vCPUs (AMD EPYC)."]}